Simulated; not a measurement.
{"formula": "BaHfSi3O9", "space_group": "P-6c2", "property": "point defect", "of": {"defect": "N on O's site", "site": ["O", "6k", 0.4202, 0.2827, 0.25]}, "method": {"name": "HSE06 supercell at one k-point, with the atoms held where r²SCAN left them after a search in PBEsol, and corrected for its size", "program": "VASP 6.6.1, with our DFT code for the band gap and the permittivities, and pydefect 0.10.1 for the correction", "known_error": "Only two deep acceptors' levels were checked, which were 0.06 and 0.13 eV deeper than measured."}, "notes": ["VASP then ran HSE06 on three of the defect's structures and on the perfect cell, with the atoms held. Those are the states that were stable in r²SCAN or might become so, and the hybrid hasn't tested any other charge. The valence-band top is the perfect cell's highest level, moved by r²SCAN's step from its k-point to the true top, and the gap of 6.5 eV is HSE06's by our DFT code. These values leave out spin–orbit coupling, which hardly changes the ground state's gap.", "Only the nearest neighbours are listed, so longer bonds may be left out.", "The remaining notes are on the crystal's structure and ground state.", "The gap in r²SCAN is typically 20 to 30% too narrow, by our tests."], "caution": "Some of these results are doubtful; see the notes after them.", "structure": {"cell": {"a": 6.772, "c": 10.021}, "sites": [["Ba", "2a", 0, 0, 0], ["Hf", "2c", "1/3", "2/3", 0], ["Si", "6k", 0.4443, 0.0529, 0.25], ["O", "6k", 0.4202, 0.2827, 0.25], ["O", "12l", 0.0869, 0.4081, 0.1165]], "relaxed_in": "r²SCAN", "starting_structure": "a calculated one from the Materials Project"}, "values": {"host_band_gap_eV": 6.48, "stable_charges": [0, -1], "further_charges_may_be_stable": true, "transition_levels": [{"charges": "0/-1", "above_valence_band_eV": 2.53, "below_conduction_band_eV": 3.95}]}, "ground_state": {"method": "r²SCAN", "program": "our DFT code", "energy_above_hull_meV_per_atom": 0, "magnetic_order": "none"}, "notes_on_the_results": {"notes": ["Charges from +1 to −1 were calculated, in a supercell of 84 atoms whose images lie 10.0 Å apart. There, at one mean-value k-point, away from Γ, VASP relaxed ten defect structures with PBEsol, and then, with r²SCAN, the best at each charge that the defect held. A relaxation stops, often at its first step in the second functional, once it is predicted to gain under 4 meV more in the first or 8 meV in the second, and that gain is counted. One that runs out of steps may have up to 50 meV left. The size correction (after Kumagai and Oba) uses a static permittivity of 8.5 to 8.9 by axis. Of two sites it is on the one that is lowest at a charge of −1, by 0.59 eV in PBEsol. Its other charges were started only there, and on another site its levels may differ.", "The study in r²SCAN has these doubts. At a charge of +1, but for the move of the valence-band top to HSE06's, holes are bound hardly more deeply than in the perfect crystal, if at all, and may lie on the host. So that charge isn't counted. Whether a charge more positive than 0 is stable isn't known, since that turns on an energy that this method can't give. The hybrid ran only on its structures, so a level beside a charge of +1 isn't settled here either.", "As the Fermi level rises through the gap, the defect's charge goes from 0 to −1. (0/−1) lies 2.53 eV above the valence-band top and 3.95 eV below the conduction-band bottom. No positive state was found to be stable in the gap (though the crossing (+1/0) lies only 0.33 eV inside the valence band).", "Counting from the valence-band top, the study from r²SCAN's energies, in the same gap, has (+1/0) at 0.25 eV; (0/−1) at 2.57 eV. Not all of that study's levels are settled.", "At a charge of −1, it has 2 Si at 1.66 Å, where O had 2 Si at 1.64 Å. At a charge of 0, with one unpaired electron and 78% of the atoms' spin on one N, it has 2 Si at 1.73 Å, where O had 2 Si at 1.64 Å.", "At a charge of +1, HSE06 leaves a force of 1.3 eV/Å, net of any in the perfect cell, on an atom of a localised state that misses being stable by 0.33 eV, so that state might gain up to some tenths of an eV by relaxing.", "HSE06 often makes so wide a gap too narrow, by a few tenths of an eV or, in the widest, by over 2 eV, so levels may lie further from one edge or both than is given, and one just inside the true gap may be missed."]}, "run_times": {"this_property": ["Our DFT code, r²SCAN single point (28 atoms, 48 k-points): 12 s on 4 vCPUs (AMD EPYC 9R45).", "Our DFT code, HSE06 single point with band energies (28 atoms, 18 k-points, bands at 1 k-point): 69 s on 16 vCPUs (AMD EPYC).", "Our DFT code, r²SCAN single point with band energies (28 atoms, 75 k-points, bands at 4 k-points): 25 s on 4 vCPUs (AMD EPYC).", "Our DFT code, r²SCAN DFPT Γ-point phonons, permittivity and Born charges with their ground state (28 atoms, 48 k-points, further k-points of its own for the field's response): 93 s on 16 vCPUs (AMD EPYC).", "pydefect, finite-size charge corrections, 11 runs: 2 to 3 s each on 4 vCPUs (AMD EPYC), summing to 23 s.", "Its runs, timed or not, include those on the perfect crystal, and the semilocal search for the defect's structures."]}}